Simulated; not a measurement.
{"formula": "Zr3NbZn2", "space_group": "P4/mmm", "property": "Bader charges", "method": {"name": "r²SCAN, with Bader's analysis of the density", "program": "our DFT code", "known_error": "In our tests on over 100 crystals, our DFT code's and VASP's mean charges of an element differed by 0.01 e in the median, and by about 0.3 e at most, in perchlorates, where our DFT code's match a calculation with all the electrons."}, "notes": ["Sites are numbered by element in the order of the structure's list, and are given only where an element's atoms differ by 0.05 e or more.", "A Bader charge is not an oxidation state: in a salt it's usually smaller, and in an alloy it also counts how the atoms share the space.", "Our own script averages the atoms' charges, and gives any maximum of the density on a bond between two like atoms of a non-metal or metalloid to those atoms.", "Electrons between the atoms, as in an electride, count as an atom's unless the density has a maximum there."], "values": {"mean_charges_e": {"Zr": 0.95, "Nb": -0.74, "Zn": -1.06}, "charges_of_unlike_sites_e": {"Zr1": 1.06, "Zr2": 0.9}, "mean_basin_volumes_Å3": {"Zr": 17.2, "Nb": 22.5, "Zn": 20.3}}, "structure": {"cell": {"a": 3.407, "c": 9.883}, "sites": [["Zr", "1a", 0, 0, 0], ["Zr", "2g", 0, 0, 0.3307], ["Nb", "1d", 0.5, 0.5, 0.5], ["Zn", "2h", 0.5, 0.5, 0.1658]], "relaxed_in": "r²SCAN", "starting_structure": "a calculated one from the Alexandria database"}, "ground_state": {"method": "r²SCAN", "program": "our DFT code", "energy_above_hull_meV_per_atom": 44, "magnetic_order": "none"}, "run_times": {"this_property": ["Our DFT code, r²SCAN single point with Bader charges (6 atoms, 768 k-points): 22 s on 4 vCPUs (AMD EPYC)."]}}